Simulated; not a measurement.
{"formula": "Ca3(BO3)2", "space_group": "R-3c", "property": "point defect", "of": {"defect": "C on O's site"}, "method": {"name": "r²SCAN supercell at one k-point, searched from several starting structures in PBEsol, corrected for its size, and set against HSE06's band edges", "program": "VASP 6.6.1, with our DFT code for the band edges and the permittivity, and pydefect 0.10.1 for the correction", "known_error": "Twenty-four acceptors' levels were 0.26 eV from measured ones on average, and mostly too deep; formation energies were 0.5 eV off for Schottky and Frenkel pairs, nearly all in halides, and a like calculation of neutral oxygen vacancies was 0.8 eV off."}, "notes": ["Charges from +4 to −2 were calculated, in a supercell of 88 atoms whose images lie 10.7 Å apart. There, at one mean-value k-point, away from Γ, VASP relaxed 25 defect structures with PBEsol, and then, with r²SCAN, the best at each charge that the defect held. A relaxation stops, often at its first step in the second functional, once it is predicted to gain under 4 meV more in the first or 8 meV in the second, and that gain is counted. One that runs out of steps may have up to 50 meV left. The size correction (after Kumagai and Oba) uses a static permittivity of 9.1 to 12.4 by axis.", "The remaining notes are on the crystal's structure and ground state.", "The gap in r²SCAN is typically 20 to 30% too narrow, by our tests."], "caution": "Some of these results are doubtful; see the notes after them.", "structure": {"cell": {"a": 8.624, "c": 11.773}, "sites": [["Ca", "18e", 0.3586, 0, 0.25], ["B", "12c", 0, 0, 0.1174], ["O", "36f", 0.0129, 0.1663, 0.385]], "relaxed_in": "r²SCAN", "starting_structure": "a measured one from the Crystallography Open Database"}, "values": {"stable_charges": null, "transition_levels": null, "formation_energy_with_fermi_level_at_valence_band_top_eV": null, "formation_energy_with_fermi_level_in_mid_gap_eV": null}, "ground_state": {"method": "r²SCAN", "program": "our DFT code", "energy_above_hull_meV_per_atom": 0, "magnetic_order": "none"}, "notes_on_the_results": {"notes": ["The band edges are HSE06's, by our DFT code, 6.8 eV apart. Aligned by the mean electrostatic potential, HSE06's valence-band top lies 0.81 eV below r²SCAN's, and its conduction-band bottom 0.28 eV above r²SCAN's, whose gap is 5.66 eV with the supercell's settings. Unless it is said below, a deep level stays put while those edges move, so its depth changes by that edge's shift.", "The defect's levels aren't settled, since at a charge of +4 a run didn't finish or didn't settle.", "The study goes on without counting those runs of the defect, so none of the numbers below is settled. As the Fermi level rises through the gap, the defect's charge goes from +4 to +2, then +1, then −1, then −2. (+4/+2) lies 1.19 eV above the valence-band top and 5.56 eV below the conduction-band bottom. It takes more than one electron at once (negative U), and there the charge +3 lies 0.35 eV higher. (+2/+1) lies 2.13 eV above the valence-band top and 4.63 eV below the conduction-band bottom. (+1/−1) lies 3.21 eV above the valence-band top and 3.55 eV below the conduction-band bottom. It takes more than one electron at once (negative U), and there the charge 0 lies 0.40 eV higher. (−1/−2) lies 4.93 eV above the valence-band top and 1.82 eV below the conduction-band bottom.", "At a charge of −2, it has 2 B at 1.48 to 1.67 Å, where O had 1 B at 1.38 Å, and lies 1.2 Å off the site. At a charge of −1, with one unpaired electron and 63% of the atoms' spin on one C, it has 2 B at 1.49 to 1.70 Å, where O had 1 B at 1.38 Å, and lies 1.2 Å off the site. At a charge of +1, with one unpaired electron and 65% of the atoms' spin on one C, it has 1 O at 1.47 Å and 1 B at 1.55 Å, where O had 1 B at 1.38 Å, and lies 1.1 Å off the site, and one O atom has moved 0.7 Å towards the defect's site. At a charge of +2, it has 1 O at 1.34 Å and 1 B at 1.54 Å, where O had 1 B at 1.38 Å, and lies 1.1 Å off the site, and one O atom has moved 0.9 Å towards the defect's site. At a charge of +4, it has 2 O at 1.25 to 1.33 Å and 1 B at 1.58 Å, where O had 1 B at 1.38 Å, and lies 1.2 Å off the site, and one O atom has moved 1.7 Å towards the defect's site.", "Formation energy, not settled: 4.25 eV with the Fermi level in mid-gap (−3.31 eV at the valence-band top and −0.95 eV at the conduction-band bottom), under the conditions of growth that favour the defect most, with chemical potentials, counted from the elements at 0 K, of 0.00 eV for C and −4.87 eV for O, in equilibrium with solid CaO from the Materials Project and solid CaB₂C₄ from our own calculations. Where the energy is below zero, the defect would form until it had moved the Fermi level.", "At a charge of 0 the defect can capture a hole from the valence-band top, which frees 3.61 eV. Its luminescence isn't settled, since its levels aren't, so these numbers are only for information. The atoms then move, by 5.2 amu^½ Å in mass-weighted distance, and give 1.95 eV to phonons, so the emission peaks at 1.66 eV. Of that relaxation, 0.45 eV is the correction for the cell's size, mostly for the ions' polarisation beyond it. The motion and its forces are only those within the cell. By the forces that set off that motion, the phonons' mean energy is 67 meV, and so the Huang–Rhys factor is 29. That makes the band 0.85 eV wide at half its height in the cold, and 0.92 eV at 300 K. The two states' parabolas cross 0.35 eV up, which is the classical barrier to capture without light. Any error in HSE06's gap passes into these energies. This capture is at the level (+1/0), 3.61 eV above the valence-band top and 3.14 eV below the conduction-band bottom. That isn't among the levels above, since the state at a charge of 0 misses being stable by 0.40 eV where it comes nearest. In that state, it has 2 B at 1.54 to 1.75 Å and 1 O at 1.62 Å, where O had 1 B at 1.38 Å, and lies 1.7 Å off the site.", "At a charge of +4 at least one starting structure didn't settle, or rearranged the whole cell, and is left out.", "No charge more positive than +4 was calculated, though it may reach one, so a level may be missing, and the formation energy too high. Only the nearest neighbours are listed, so longer bonds may be left out.", "The remaining notes are on the crystal's structure and ground state.", "Learned potentials relaxed some other structures of this formula and put them higher, and DFT didn't calculate them, so one may still be lower."]}, "run_times": {"this_property": ["Our DFT code, r²SCAN single point (22 atoms, 50 k-points): 4 s on 4 vCPUs (AMD EPYC 9R45).", "Our DFT code, HSE06 single point with band energies (22 atoms, 3×3×3 k-mesh, bands at 1 k-point): 49 s on 16 vCPUs (AMD EPYC).", "Our DFT code, r²SCAN single point with band energies (22 atoms, 108 k-points, bands at 4 k-points): 10 s on 4 vCPUs (AMD EPYC).", "Our DFT code, r²SCAN DFPT Γ-point phonons, permittivity and Born charges with their ground state (22 atoms, 50 k-points, further k-points of its own for the field's response): 35 s on 16 vCPUs (AMD EPYC).", "pydefect, finite-size charge corrections, 31 runs: 2 to 3 s each on 4 vCPUs, summing to 71 s.", "Its runs, timed or not, include those on the perfect crystal, and any on an element, but not those behind its hull of competing phases."]}}